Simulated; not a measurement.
{"formula": "Mg5Ti", "space_group": "Pmma", "property": "magnetic moments under pressure", "method": {"name": "r²SCAN, from cells of slightly less and more volume with the shape and atoms relaxed, at 0 K", "program": "dft", "known_error": "In our tests of r²SCAN on three strongly magnetic metals, the net moment's fall with pressure was within 12% of the measured one in two of them, but three times too small in YFe₂, and in 29 crystals whose d ln m/d ln V was 1 or more, another meta-GGA found no magnetic order in half, and typically differed by a factor of two in the rest."}, "notes": ["The remaining notes are on the crystal's structure and ground state.", "r²SCAN can give a metal moments that are too large, or that the real one lacks, and can choose the wrong order."], "caution": "The crystal's structure or ground state is in some doubt; see the notes after the results.", "structure": {"cell": {"a": 4.85, "b": 14.94, "c": 3.527}, "sites": [["Mg", "2e", 0.25, 0, 0.2499], ["Mg", "4k", 0.25, 0.1694, 0.7496], ["Mg", "4k", 0.25, 0.3408, 0.2466], ["Ti", "2f", 0.25, 0.5, 0.7384]], "relaxed_in": "r²SCAN", "starting_structure": "a calculated one from the Alexandria database"}, "values": {"log_moment_slope_with_log_volume": 1.39, "hydrostatic_bulk_modulus_GPa": 46.4}, "ground_state": {"method": "r²SCAN", "program": "dft", "energy_above_hull_meV_per_atom": 60, "magnetic_order": "antiferromagnetic"}, "notes_on_the_results": {"notes": ["With 2% less and more volume (steps of 0.02 in ln V), and the shape and atoms relaxed, in the same magnetic order, the pressure changes by +0.96 and −0.89 GPa, which is a bulk modulus of 46.4 GPa. Each 1% of volume changes a by 0.31%, b by 0.32% and c by 0.37%.", "The integral of the spin density's size, which is 0.29 μB per atom, changes by −2.78% when squeezed and by +2.79% when stretched, so d ln m/d ln V is 1.39.", "The remaining notes are on the crystal's structure and ground state.", "The crystal's relaxation began in space group P-6m2 with 6 atoms in the primitive cell, and didn't keep that symmetry.", "Against the structure on which the magnetic orders were first compared, the lowest one's relaxation strains the crystal by up to 12.2% and shifts atoms by up to 0.45 Å."]}, "run_times": {"this_property": ["r²SCAN relaxation in a fixed cell, 8 runs (24 atoms, 180 k-points, spin-polarised): from 51 s to 86 s (both of those: 3 steps) on 16 vCPUs, summing to 9.7 min."]}}